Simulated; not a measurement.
{"formula": "KCuF3", "space_group": "Pm-3m", "property": "the optical frequencies, with the atoms that move in each", "method": {"name": "lattice dynamics at Γ, starting from the crystal as relaxed in LDA", "program": "our DFT code", "run_in": "LDA", "as_run": ["Our DFT code calculated the vibrations at Γ by perturbation theory in LDA, for the relaxed crystal."], "in_general": "The harmonic frequencies at the zone centre of the primitive cell are calculated in the ground state's own method and magnetic order, for a metal or an insulator. They leave out the longitudinal shift, anharmonicity and the rest of the zone, so they can't show that a crystal is stable. Against 15 or more crystals' measurements, r²SCAN's and HSE06's highest frequency was typically 2 or 3% off, more if soft. Our DFT code gives the force constants, or VASP the forces on displaced atoms, from which our own scripts take them. The scripts impose the crystal's symmetry and the acoustic sum rule, and find the modes."}, "notes": ["Our DFT code calculated the vibrations at Γ by perturbation theory in LDA, for the relaxed crystal."], "values": {"lowest_optical_vibration_at_Γ_in_cm⁻¹": 139, "highest_vibration_at_Γ_without_the_longitudinal_shift_in_cm⁻¹": 483}, "structure": {"cell": {"a": 3.92}, "sites": [["K", "1a", 0, 0, 0], ["Cu", "1b", 0.5, 0.5, 0.5], ["F", "3c", 0, 0.5, 0.5]], "relaxed_in": "LDA", "starting_structure": "a measured one from the Crystallography Open Database"}, "notes_on_the_results": {"notes": ["Optical vibrations at Γ in cm⁻¹, each with the element that has the largest share of its kinetic energy: 139 (×3, 75% K), 198 (×3, 100% F), 246 (×3, 72% F), 483 (×3, 83% F).", "Each element's frequency in cm⁻¹, if one of its atoms moved in every primitive cell, all in step, with the other atoms held, as a root mean square over sites and directions: K 122, Cu 244 and F 305. That leaves out the forces between an atom and its own copies, the nearest 3.9 Å away, so an atom that moved alone could be far faster. The root mean square of all the frequencies at Γ, with the three acoustic ones as zero, is 266 cm⁻¹."]}, "run_times": {"this_calculation": ["Our DFT code, LDA DFPT Γ-point phonons with their ground state (5 atoms, 1,458 k-points): 13 s on 16 vCPUs (AMD EPYC)."]}}